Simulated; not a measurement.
{"title": "N in place of Ge, by its depth in Cl-covered Ge(110)", "sort": "surface segregation", "process": "epitaxy on Ge from the vapour, or its doping, pretreatment or contamination", "equation": "N (deep) + Ge (shallow) → N (shallow) + Ge (deep)", "surface": "Cl-covered Ge(110): unreconstructed. Each dangling bond bears Cl. That layer is crowded, so taking an atom from it also relieves strain.", "series": [{"series": "surface segregation, as the dopant changes (crystal: Ge; face: (110); cover: Cl)", "what_changes": "the dopant", "here": "N"}, {"series": "surface segregation, as the crystal changes (dopant: N; face: (110); cover: Cl)", "what_changes": "the crystal", "here": "Ge"}, {"series": "surface segregation, as the face changes (dopant: N; crystal: Ge; cover: Cl)", "what_changes": "the face", "here": "(110)"}, {"series": "surface segregation, as the cover changes (dopant: N; crystal: Ge; face: (110))", "what_changes": "the cover", "here": "Cl"}], "method": {"slab": "The slab has 9 atomic layers, and was built at the bulk's r²SCAN+rVV10 lattice constants. Its lowest layer is held, as is the underside's ending of H. The top's reconstruction and cover were chosen, and weren't tested against others. The dopant was relaxed from the lattice's sites, and from those with four neighbours in the lattice also with one bond stretched. No other form, such as an interstitial, was searched for. For this record DFT relaxed all but the 24 held atoms of the slab's 132 (Ge₁₀₇NH₁₂Cl₁₂), in a periodic cell of 12.00 by 11.31 Å at 90° (1.36 nm²) that is 32.5 Å high.", "dft": "Plane-wave PAW DFT in our DFT code, with a cutoff of 510 eV (around which the plane waves fade out), a 2×2 mesh of k-points shifted from Γ by 0.5 and 0.5 of a step, Gaussian smearing of 0.02 eV and a dipole correction. Each gas is one molecule in a box, at the same cutoff. Structures were converged on r²SCAN+rVV10's own forces, to 0.03 eV/Å unless a doubt says otherwise, by our optimiser, in which a learned potential only chooses the next point. Each energy is then a single point with a search for lower electronic states, magnetic ones included. The values in HSE06-D3(BJ), rev-vdW-DF2, RPBE and ωB97M-V are such single points on r²SCAN+rVV10's structures, and not those methods' own minima or saddles. RPBE has no dispersion term, so can put a state that dispersion binds, as it does a large adsorbed molecule, far too high.", "search": "Each slab was relaxed by DFT from the built lattice, with no search for rebuilt forms, so a lower form may exist.", "warnings": "The optimiser's points go through the program's interface for dynamics, which can warn of a trajectory's energy whenever the search jumps to an unrelated structure. A real change of electronic state at a given structure shows against its single point, and is then listed as a doubt."}, "known_errors": ["This sort of step missed our check against measurements. Against 6 measured segregation enthalpies on Si(001) and Ge(001), r²SCAN+rVV10 was off by 0.29 eV on average (53% of their mean size), and too low in 4. On the same structures the error was 0.30 eV (53%) in HSE06-D3(BJ), 0.26 eV (47%) in rev-vdW-DF2, 0.28 eV (51%) in RPBE. Of 9 differences over 0.3 eV between those cases, r²SCAN+rVV10 had the right sign in 8, and was off by 0.39 eV (72%) on average. The references are all one laboratory's, from growth that may not have reached equilibrium, and no compound was checked.", "On our structures, mostly of non-metals, VASP's single points repeated 133 of r²SCAN+rVV10's barriers to 0.008 eV on average (1% of their mean size), and 159 reaction energies to 0.012 eV (1%). A finer k-mesh moved such values by under 0.01 eV on average (under 1%), and by 0.17 eV at most.", "Segregation energies can depend more on the k-mesh than that average, where the dopant gives a carrier. A dopant can also give its carrier to the surface's own states, and its energy then needn't have levelled off by the deep reference's layer.", "Energies are electronic ones, extrapolated to no smearing, with no zero-point, thermal or entropy terms and no spin–orbit coupling. They hold for this slab and coverage, and the slab's size wasn't varied for this case."], "doubts": ["Some of these results are doubtful; see the notes after them."], "values": [{"quantity": "segregation energy to the top atomic layer, with further reactions", "definition": "The neutral slab's energy with the N atom there, less that with it in the sixth atomic layer, so it's negative where the shallower site is favoured. There is one N atom to 136 Å² of the face, so neither state is the dilute bulk's. In a covered site the N atom starts bonded to that site's Cl. It isn't that of the equation as written, since other bonds have changed too (in the state “N in the top atomic layer”, N8–Cl131 parted).", "eV": {"r²SCAN+rVV10": -0.77, "HSE06-D3(BJ)": -0.71, "rev-vdW-DF2": -0.72, "RPBE": -0.71}, "agreement": "The slab's 3 methods with dispersion agree on the sign, and span 0.06 eV, or 8% of r²SCAN+rVV10's value. RPBE, without dispersion, has the same sign as r²SCAN+rVV10."}, {"quantity": "segregation energy to the second atomic layer", "definition": "The neutral slab's energy with the N atom there, less that with it in the sixth atomic layer, so it's negative where the shallower site is favoured. There is one N atom to 136 Å² of the face, so neither state is the dilute bulk's. In a covered site the N atom starts bonded to that site's Cl.", "eV": {"r²SCAN+rVV10": -0.78, "HSE06-D3(BJ)": -0.84, "rev-vdW-DF2": -0.68, "RPBE": -0.64}, "agreement": "The slab's 3 methods with dispersion agree on the sign, and span 0.16 eV, or 21% of r²SCAN+rVV10's value. RPBE, without dispersion, has the same sign as r²SCAN+rVV10."}, {"quantity": "segregation energy to the third atomic layer", "definition": "As for the value before, at this site.", "eV": {"r²SCAN+rVV10": -0.24, "HSE06-D3(BJ)": -0.27, "rev-vdW-DF2": -0.21, "RPBE": -0.2}, "agreement": "The slab's 3 methods with dispersion agree on the sign, and span 0.06 eV, or 25% of r²SCAN+rVV10's value. RPBE, without dispersion, has the same sign as r²SCAN+rVV10."}, {"quantity": "segregation energy to the fourth atomic layer", "definition": "As for the value before, at this site.", "eV": {"r²SCAN+rVV10": -0.11, "HSE06-D3(BJ)": -0.11, "rev-vdW-DF2": -0.11, "RPBE": -0.1}, "agreement": "The slab's 3 methods with dispersion agree on the sign, and span 0.00 eV, or 0% of r²SCAN+rVV10's value. RPBE, without dispersion, has the same sign as r²SCAN+rVV10."}, {"quantity": "segregation energy to the top atomic layer, with that site's Cl gone to the gas as ½ Cl₂", "definition": "The energy of the slab with a bare N atom in its top layer and of half a Cl₂ molecule, less that of the wholly covered slab with the N atom in the sixth atomic layer.", "eV": {"r²SCAN+rVV10": -0.81, "HSE06-D3(BJ)": -1.08, "rev-vdW-DF2": -0.64, "RPBE": -1.43}, "agreement": "The slab's 3 methods with dispersion agree on the sign, and span 0.44 eV, or 54% of r²SCAN+rVV10's value. RPBE, without dispersion, has the same sign as r²SCAN+rVV10."}], "notes": ["HSE06-D3(BJ)'s values are less sure, since the program warned of the state “N in the top atomic layer” and the state “N in the second atomic layer” (gap may close)."], "states": {"about": "All of these are r²SCAN+rVV10's, unless a key names another method. An atom's number is its place in the cell, and a bonded neighbour is any atom within about 1.3 times the sum of the covalent radii, which at a saddle can be a mere contact. Bader's charges are left out where their basins were doubtful, and on a slab with covalent bonds between like atoms, where their signs can mislead. Löwdin's are on another scale, and are too positive by the electrons that their orbitals miss, as their mean shows. Atoms' moments are Hirshfeld's. A slab's gap and edges are those of the whole thin slab at its k-points, surface states and underside included, so they aren't the material's own. Those points omit Γ, so they can overstate even the slab's gap, and serve only to compare states. Where a molecule has no bound empty level, its LUMO is a state of its box. The dipole is the whole cell's, and is positive where its positive end is on top.", "each": [{"state": "N in the top atomic layer", "formula": "Ge₁₀₇NH₁₂Cl₁₂", "forms_relaxed_by_dft": 1, "bonded_neighbours_Å": {"N8": "Ge4 1.90, Ge5 1.90, Ge20 1.91"}, "loewdin_charges_e": {"N8": -0.8, "mean of all atoms": 0.03}, "moments_muB": {"cell": 0.85}, "gap_eV": {"r²SCAN+rVV10": 0.04, "HSE06-D3(BJ)": 0.12}, "band_edges_from_the_vacuum_eV": {"HSE06-D3(BJ)": {"highest_filled": -6.77, "lowest_empty": -6.65}}, "dipole_e_Å": -1.52, "positions_Å": "Ge4 2.34 4.48 22.99; Ge5 5.66 4.48 22.99; N8 4.00 5.15 22.37; Ge20 4.00 6.95 21.73"}, {"state": "N in the second atomic layer", "formula": "Ge₁₀₇NH₁₂Cl₁₂", "forms_relaxed_by_dft": 2, "bonded_neighbours_Å": {"N20": "Ge8 1.97, Ge32 2.03, Ge23 2.16, Ge22 2.17"}, "loewdin_charges_e": {"N20": -0.68, "mean of all atoms": 0.03}, "moments_muB": {"cell": 1.0, "Ge22": 0.12, "Ge23": 0.12, "N20": 0.11}, "gap_eV": {"r²SCAN+rVV10": 0.22, "HSE06-D3(BJ)": 0.41}, "band_edges_from_the_vacuum_eV": {"r²SCAN+rVV10": {"highest_filled": -5.85, "lowest_empty": -5.62}, "HSE06-D3(BJ)": {"highest_filled": -5.92, "lowest_empty": -5.51}}, "dipole_e_Å": -1.37, "positions_Å": "Ge8 4.00 5.80 22.54; N20 4.00 7.02 21.00; Ge22 2.22 8.24 21.20; Ge23 5.78 8.24 21.20; Ge32 4.00 5.81 19.36"}, {"state": "N in the third atomic layer", "formula": "Ge₁₀₇NH₁₂Cl₁₂", "forms_relaxed_by_dft": 2, "bonded_neighbours_Å": {"N32": "Ge20 2.02, Ge44 2.06, Ge29 2.18, Ge28 2.18"}, "loewdin_charges_e": {"N32": -0.66, "mean of all atoms": 0.03}, "moments_muB": {"cell": 1.0, "Ge28": 0.11, "Ge29": 0.11}, "gap_eV": {"r²SCAN+rVV10": 0.19, "HSE06-D3(BJ)": 0.38}, "band_edges_from_the_vacuum_eV": {"r²SCAN+rVV10": {"highest_filled": -5.94, "lowest_empty": -5.75}, "HSE06-D3(BJ)": {"highest_filled": -6.02, "lowest_empty": -5.64}}, "dipole_e_Å": -1.37, "positions_Å": "Ge20 4.00 6.90 20.73; Ge28 2.22 4.46 19.21; Ge29 5.78 4.46 19.21; N32 4.00 5.71 19.09; Ge44 4.00 6.91 17.42"}, {"state": "N in the fourth atomic layer", "formula": "Ge₁₀₇NH₁₂Cl₁₂", "forms_relaxed_by_dft": 2, "bonded_neighbours_Å": {"N44": "Ge32 2.06, Ge56 2.08, Ge47 2.17, Ge46 2.17"}, "loewdin_charges_e": {"N44": -0.66, "mean of all atoms": 0.03}, "moments_muB": {"cell": 1.0}, "gap_eV": {"r²SCAN+rVV10": 0.18, "HSE06-D3(BJ)": 0.37}, "band_edges_from_the_vacuum_eV": {"r²SCAN+rVV10": {"highest_filled": -5.99, "lowest_empty": -5.81}, "HSE06-D3(BJ)": {"highest_filled": -6.06, "lowest_empty": -5.69}}, "dipole_e_Å": -1.39, "positions_Å": "Ge32 4.00 5.82 18.81; N44 4.00 7.02 17.14; Ge46 2.23 8.28 17.20; Ge47 5.77 8.28 17.20; Ge56 4.00 5.82 15.45"}, {"state": "N in the sixth atomic layer", "formula": "Ge₁₀₇NH₁₂Cl₁₂", "forms_relaxed_by_dft": 2, "bonded_neighbours_Å": {"N68": "Ge56 2.09, Ge80 2.10, Ge70 2.16, Ge71 2.16"}, "loewdin_charges_e": {"N68": -0.65, "mean of all atoms": 0.03}, "moments_muB": {"cell": 1.0}, "gap_eV": {"r²SCAN+rVV10": 0.18, "HSE06-D3(BJ)": 0.37}, "band_edges_from_the_vacuum_eV": {"r²SCAN+rVV10": {"highest_filled": -6.02, "lowest_empty": -5.84}, "HSE06-D3(BJ)": {"highest_filled": -6.09, "lowest_empty": -5.72}}, "dipole_e_Å": -1.39, "positions_Å": "Ge56 4.00 5.83 14.87; N68 4.00 7.03 13.16; Ge70 2.24 8.27 13.19; Ge71 5.76 8.27 13.19; Ge80 4.00 5.82 11.44"}, {"state": "N in the top atomic layer, without that site's Cl", "formula": "Ge₁₀₇NH₁₂Cl₁₁", "forms_relaxed_by_dft": 1, "bonded_neighbours_Å": {"N8": "Ge20 1.90, Ge4 1.91, Ge5 1.91"}, "loewdin_charges_e": {"N8": -0.79, "mean of all atoms": 0.03}, "gap_eV": {"r²SCAN+rVV10": 1.27, "HSE06-D3(BJ)": 1.66}, "band_edges_from_the_vacuum_eV": {"r²SCAN+rVV10": {"highest_filled": -6.35, "lowest_empty": -5.08}, "HSE06-D3(BJ)": {"highest_filled": -6.59, "lowest_empty": -4.93}}, "dipole_e_Å": -1.31, "positions_Å": "Ge4 2.36 4.63 23.00; Ge5 5.64 4.63 23.00; N8 4.00 5.55 22.66; Ge20 4.00 6.85 21.27"}, {"state": "Cl₂ in the gas", "formula": "Cl₂", "bonded_neighbours_Å": {"Cl1": "Cl2 1.99"}, "loewdin_charges_e": {"Cl1": 0.05, "mean of all atoms": 0.05}, "homo_lumo_gap_eV": {"r²SCAN+rVV10": 3.47, "HSE06-D3(BJ)": 4.75}}]}, "notes_on_the_results": {"doubts": ["As DFT relaxed the state “N in the top atomic layer”, Ge20–Cl131 formed.", "The slab is bonded otherwise in the state “N in the top atomic layer” than in “N in the sixth atomic layer” (Ge20–Cl131 formed, and N8–Cl131 parted), so the energy between them includes that rebuilding.", "In the state “N in the top atomic layer”, N8–Cl131 has opened to 2.95 Å, so the dopant doesn't have all of that site's bonds."]}, "run_times": ["r²SCAN+rVV10 relaxation in our DFT code, with the learned potential PET-MAD choosing the steps, 9 runs (132 atoms): 660 to 2,336 s each on 32 vCPUs (AMD EPYC, Intel Xeon).", "r²SCAN+rVV10 single point in our DFT code, with a search for lower electronic states, 9 runs (132 atoms): 224 to 962 s each on 32 vCPUs (AMD EPYC, AMD EPYC 9755, Intel Xeon).", "r²SCAN+rVV10 relaxation in our DFT code, with the learned potential PET-MAD choosing the steps (131 atoms): 260 s on 16 vCPUs (AMD EPYC).", "r²SCAN+rVV10 single point in our DFT code, with a search for lower electronic states (131 atoms): 486 s on 16 vCPUs (Intel Xeon 6975P-C).", "r²SCAN+rVV10 relaxation of a molecule in our DFT code, with the learned potential PET-MAD choosing the steps (2 atoms): 25 s on 8 vCPUs (AMD EPYC).", "r²SCAN+rVV10 single point of a molecule in our DFT code, with a search for lower electronic states (2 atoms): 19 s on 8 vCPUs (AMD EPYC).", "rev-vdW-DF2 single point in our DFT code, with a search for lower electronic states, 5 runs (132 atoms): 193 to 1,340 s each on 32 vCPUs (AMD EPYC, Intel Xeon).", "RPBE single point in our DFT code, with a search for lower electronic states, 5 runs (132 atoms): 187 to 697 s each on 32 vCPUs (AMD EPYC, Intel Xeon).", "HSE06-D3(BJ) single point in our DFT code, with a search for lower electronic states, 5 runs (132 atoms): 781 to 3,319 s each on 60 vCPUs (AMD EPYC, Intel Xeon).", "rev-vdW-DF2 single point in our DFT code, with a search for lower electronic states (131 atoms): 251 s on 16 vCPUs (AMD EPYC).", "RPBE single point in our DFT code, with a search for lower electronic states (131 atoms): 420 s on 16 vCPUs (Intel Xeon).", "HSE06-D3(BJ) single point in our DFT code, with a search for lower electronic states (131 atoms): 1,041 s on 32 vCPUs (AMD EPYC).", "ωB97M-V single point in our DFT code, with a search for lower electronic states (131 atoms): 3,769 s on 32 vCPUs (AMD EPYC).", "rev-vdW-DF2 single point of a molecule in our DFT code, with a search for lower electronic states (2 atoms): 15 s on 8 vCPUs (Intel Xeon).", "RPBE single point of a molecule in our DFT code, with a search for lower electronic states (2 atoms): 8 s on 8 vCPUs (Intel Xeon).", "HSE06-D3(BJ) single point of a molecule in our DFT code, with a search for lower electronic states (2 atoms): 13 s on 8 vCPUs (Intel Xeon).", "ωB97M-V single point of a molecule in our DFT code, with a search for lower electronic states (2 atoms): 32 s on 8 vCPUs (Intel Xeon)."]}